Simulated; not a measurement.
{"series": "Guests put into the same voids of amorphous TiSi, in which only the guest changes", "guest": "Al", "host": "amorphous TiSi", "what": "One extra Al atom, put in turn into each cell's roomiest void and the roomiest that lies 4.5 Å or more from that, and the lowest way that was found out of the place in which it comes to rest. That can be the site of a host atom, which it has pushed away. These are single hops, often uphill or with neighbours moving too, and not a path across the film.", "method": "Plane-wave PAW DFT in our DFT code, in neutral cells at the host's own lattice, with a Gaussian smearing of 0.1 eV and no vibrational terms. r²SCAN relaxed the atoms to about 0.025 eV/Å, and ran climbing-image elastic bands to 0.06, at the one k-point (¼, ¼, ¼) and without the program's default test that a top has only one unstable direction. Its energies are single points with a search for lower electronic states, on a shifted 2×2×2 mesh, with a smooth cutoff centred on 510 eV, and are extrapolated to no smearing. PBEsol and RPBE have the same structures, scaled to the host's volume in that functional, with no relaxation or search of their own, so a very low barrier can come out negative. They start from r²SCAN's state, or for a foreign guest from V to Ni afresh, with a moment on it.", "search": "The learned potential PET-MAD-S 1.6 let the guest fall, up to six times, to any lower state that it found within 2 Å or behind a barrier under 0.3 eV. It then pulled it in up to 16 directions until it rested in a well 2 Å or more away, and relaxed up to six of those paths. r²SCAN ran up to four of the lowest. From r²SCAN's start, another learned potential then made bands to up to 32 points around the guest, and r²SCAN ran up to three of the lowest. Where r²SCAN met a lower start, both searches proposed again from there, for up to six rounds in all. r²SCAN's lowest band from the last start that moves the guest 1.8 Å or more is given, with any that ends in a well preferred.", "definitions": "The solution energy is the cell's with the guest, less the host's and that of an atom of the guest's element. Where the host relaxed to a lower state once the guest was taken out, that state is the reference (host_settled_by_eV). The barrier is the path's top over its start, and the top over the element is the sum of those two. Any settling of the glass along the path counts in its top and end. An element's reference is its crystal, relaxed in each functional: face-centred cubic Al. A rate is (kT/h) exp(−barrier/kT), with that prefactor assumed, for a guest that is already at the start. It ignores the hop back, and so is no rate of diffusion. Neighbours lie within 0.45 Å of the sum of the two covalent radii. Charges and volumes are Bader's, and are null where the program warned of unstable basins at or beside the guest, and for Be, whose charges proved erratic. Moments are Hirshfeld's, and in a host that is otherwise no magnet a small one on the cell alone may be an artefact. atoms_near lists those within 3.6 Å of the guest, by their x, y and z from it in Å. band is at the one k-point, and gives each image's distance of the guest from its start in Å, and its energy in eV. Of the other bands, an unfinished one was usually stopped as too high, so its top is no saddle, and one to no well ends under 0.05 eV below its top. band's_warnings are the program's own codes. estimated_change_at_a_relaxed_volume_eV comes from the pressures and the bulk modulus, and isn't included in any value.", "lab_check": "This missed its check. It rests on three loose measurements of Cu's activation energy, with a mark of 25% on average. The last probably includes the energy of solution, and our mean top over the element is 58% under it. We found no value that we could use for amorphous Ta–N, Ta–Si–N, Ti–Si–N, W–N or a carbide. In 32 scored cases in metallic glasses the same barrier was on average 53% off, and too low in all. So these single hops' barriers and rates shouldn't be taken for those of long-range diffusion. No solution energy was checked.", "known_errors": "Sites differ, so in nitrides and carbides a case's mean solution energy has a standard error of about 0.24 eV (34% of its typical size), and its mean barrier one of 0.23 eV (18%). In other hosts those are 0.16 eV (26%) and 0.18 eV (16%). A missed path leaves a barrier too high, and a missed site leaves a solution energy too high and usually its barrier too low. A settling of the glass that no run exposed counts as binding, and leaves a solution energy too low. The later rounds of the search lowered the first round's top by over 0.1 eV in 161 of 791 voids. In 5% of hops the motion across the top is chiefly the host's, so the barrier of the guest's own step may differ. In 15 cases, a search twice as hard from another seed moved 90 solution energies by a mean of 0.24 eV (31% of their mean size): 22 down and 14 up by over 0.1 eV, and at worst by 2.0. It moved 88 barriers by a mean of 0.29 eV (22% of their mean size): 22 down and 24 up by over 0.1 eV, and at worst by 2.5. It moved those 15 cases' mean barriers by a mean of 0.16 eV (12% of their mean size). Going from the one k-point to the mesh moved 1309 barriers of voids and vacancies by a mean of 0.05 eV (5% of their mean size), and a 3×3×3 mesh then moved 16 voids' barriers by a mean of 0.02 eV (1% of their mean size). VASP's r²SCAN, on the same structures, differed from 23 barriers by a mean of 0.005 eV (0.5% of their mean size). The test of a top's order left 13 voids' barriers unchanged, 12 of them in metallic glasses. Three more, in trial cells of nitrides, gave no comparison, as the repeat found a lower start. No larger cell was tried.", "the_host": {"cells": "3 periodic cells with no surface, chosen from four or five for a low energy and no strong Bragg peak, though so small a cell can be partly ordered or demixed. Learned potentials quenched them from the melt (NEP89, under 1 GPa, at about 2, 10 and 30 K/ps). The learned PET-MAD-S 1.6 annealed each briefly and kept whichever of 450 or more local disturbances, swaps of unlike atoms among them, lowered it, and r²SCAN relaxed it to about zero stress. Such a glass can still settle further, and a deposited film can be more porous, less pure or crystalline.", "atoms_in_a_cell": {"Si": 54, "Ti": 54}, "in_r²SCAN_without_spin": {"density_g_cm3": 4.21, "one_cell's_rough_bulk_modulus_GPa": 140, "states_at_the_Fermi_level_per_eV_and_atom": 0.58, "mean_Bader_charges_e": {"Si": -1.16, "Ti": 1.16}}}, "over_the_voids": {"top_over_the_element_eV": {"count": 6, "mean": {"r²SCAN": 1.62, "PBEsol": 1.59}, "r²SCAN's_range": [1.16, 2.38], "r²SCAN's_standard_error": 0.17, "methods'_agreement_beyond_0.05_eV": {"on_each_member's_sign": {"agree": 6, "disagree": 0}, "on_each_pair's_order": {"agree": 9, "disagree": 3, "too_close_to_tell": 3}}}}, "voids": [{"cell": 1, "in_r²SCAN": {"start's_distance_from_the_void_Å": 0.6, "at_the_start": {"neighbours": {"Si": {"count": 6, "shortest_Å": 2.37, "mean_Å": 2.53}, "Ti": {"count": 5, "shortest_Å": 2.59, "mean_Å": 2.87}}, "charge_e": 1.65, "volume_Å³": 7.1, "moment_μB": 0.0}, "host_atoms_displaced_over_1_Å_at_the_start": {"Si": 1, "Ti": 1}, "rise_in_the_cell's_pressure_on_insertion_GPa": 1.74, "estimated_change_at_a_relaxed_volume_eV": {"solution_energy": -0.11, "barrier": -0.03}, "at_the_top": {"neighbours": {"Si": {"count": 4, "shortest_Å": 2.39, "mean_Å": 2.4}, "Ti": {"count": 5, "shortest_Å": 2.51, "mean_Å": 2.9}}, "charge_e": 1.47, "volume_Å³": 8.1, "moment_μB": 0.0}, "moving_most_across_the_top": "the guest", "at_the_end": {"neighbours": {"Si": {"count": 4, "shortest_Å": 2.38, "mean_Å": 2.47}, "Ti": {"count": 6, "shortest_Å": 2.54, "mean_Å": 2.88}}, "charge_e": 1.2, "volume_Å³": 9.0, "moment_μB": 0.0}, "jump_Å": 2.05, "neighbours_left_behind": 5, "other_atoms_that_moved_over_1_Å": ["Si 1.7", "Ti 1.2", "Si 1.2"], "band": [[0.0, 0.0], [0.1, 0.22], [0.3, 0.46], [0.5, 0.62], [0.9, 0.72], [1.8, 0.24], [1.9, 0.1], [2.0, -0.27], [2.0, -0.52]], "other_bands'_tops_eV": ["0.72", "0.76", "0.77", "1.25", "1.89 (unfinished)"], "moved_with_spin": false, "rise_in_the_cell's_pressure_from_start_to_top_GPa": 0.19}}, {"cell": 1, "top_over_the_element_eV": {"PBEsol": 1.54, "RPBE": 1.43}, "in_r²SCAN": {"start's_distance_from_the_void_Å": 0.5, "at_the_start": {"neighbours": {"Si": {"count": 6, "shortest_Å": 2.39, "mean_Å": 2.58}, "Ti": {"count": 5, "shortest_Å": 2.58, "mean_Å": 2.86}}, "charge_e": 1.23, "volume_Å³": 9.0, "moment_μB": 0.0}, "host_atoms_displaced_over_1_Å_at_the_start": {}, "rise_in_the_cell's_pressure_on_insertion_GPa": 1.35, "estimated_change_at_a_relaxed_volume_eV": {"solution_energy": -0.07, "barrier": -0.02}, "at_the_top": {"neighbours": {"Si": {"count": 4, "shortest_Å": 2.41, "mean_Å": 2.51}, "Ti": {"count": 5, "shortest_Å": 2.63, "mean_Å": 2.77}}, "charge_e": 0.94, "volume_Å³": 10.7, "moment_μB": 0.0}, "moving_most_across_the_top": "Si, 2.4 Å from the guest", "at_the_end": {"neighbours": {"Si": {"count": 3, "shortest_Å": 2.55, "mean_Å": 2.65}, "Ti": {"count": 8, "shortest_Å": 2.73, "mean_Å": 2.95}}, "charge_e": 0.68, "volume_Å³": 12.8, "moment_μB": 0.0}, "jump_Å": 2.16, "neighbours_left_behind": 6, "other_atoms_that_moved_over_1_Å": ["Si 2.3"], "band": [[0.0, 0.0], [0.3, 0.12], [0.8, 0.45], [1.2, 0.65], [1.6, 0.85], [2.0, 0.76], [2.1, 0.75], [2.0, 0.35], [2.1, 0.1], [2.2, -0.09]], "other_bands'_tops_eV": ["0.87", "1.50", "1.24 (unfinished)", "1.45 (unfinished)", "1.50 (unfinished)"], "moved_with_spin": false, "rise_in_the_cell's_pressure_from_start_to_top_GPa": 0.16}}, {"cell": 2, "in_r²SCAN": {"start's_distance_from_the_void_Å": 0.4, "at_the_start": {"neighbours": {"Si": {"count": 4, "shortest_Å": 2.37, "mean_Å": 2.41}, "Ti": {"count": 6, "shortest_Å": 2.63, "mean_Å": 2.91}}, "charge_e": 1.61, "volume_Å³": 7.3, "moment_μB": 0.0, "atoms_near": "Si 1.80 -0.66 1.38; Si -1.75 -1.55 0.54; Si 0.86 -0.87 -2.11; Si -1.45 1.85 -0.63; Ti 0.30 1.95 1.73; Ti -1.74 -0.71 -1.84; Ti -2.52 0.64 1.44; Ti -0.23 -1.49 2.60; Ti 0.66 1.77 -2.37; Si 2.02 2.34 -0.36; Ti 0.20 -3.10 -0.83; Si 2.61 -1.81 -0.52; Ti 3.17 0.41 -1.45"}, "host_atoms_displaced_over_1_Å_at_the_start": {}, "rise_in_the_cell's_pressure_on_insertion_GPa": 1.18, "estimated_change_at_a_relaxed_volume_eV": {"solution_energy": -0.05, "barrier": 0.0}, "at_the_top": {"neighbours": {"Si": {"count": 3, "shortest_Å": 2.37, "mean_Å": 2.53}, "Ti": {"count": 6, "shortest_Å": 2.54, "mean_Å": 2.7}}, "charge_e": null, "moment_μB": 0.0}, "moving_most_across_the_top": "the guest", "at_the_end": {"neighbours": {"Si": {"count": 3, "shortest_Å": 2.42, "mean_Å": 2.51}, "Ti": {"count": 6, "shortest_Å": 2.54, "mean_Å": 2.64}}, "charge_e": 0.38, "volume_Å³": 12.6, "moment_μB": 0.0}, "jump_Å": 3.26, "neighbours_left_behind": 8, "other_atoms_that_moved_over_1_Å": ["Si 2.9"], "band": [[0.0, 0.0], [0.5, 0.39], [1.1, 0.84], [1.5, 0.9], [2.1, 1.06], [2.5, 1.2], [2.8, 1.17], [3.1, 1.06], [3.3, 1.04]], "other_bands'_tops_eV": ["1.25", "1.25", "1.77 (unfinished)", "2.31 (unfinished)"], "moved_with_spin": false, "rise_in_the_cell's_pressure_from_start_to_top_GPa": 0.03}}, {"cell": 2, "took_the_site_of_a_host_atom": "Si", "top_over_the_element_eV": {"r²SCAN": 2.38, "PBEsol": 2.38, "RPBE": 2.22}, "in_r²SCAN": {"start's_distance_from_the_void_Å": 1.9, "at_the_start": {"neighbours": {"Si": {"count": 4, "shortest_Å": 2.33, "mean_Å": 2.47}, "Ti": {"count": 7, "shortest_Å": 2.66, "mean_Å": 2.9}}, "charge_e": 1.19, "volume_Å³": 9.8, "moment_μB": 0.0}, "host_atoms_displaced_over_1_Å_at_the_start": {"Si": 2}, "rise_in_the_cell's_pressure_on_insertion_GPa": 1.34, "estimated_change_at_a_relaxed_volume_eV": {"solution_energy": -0.06, "barrier": -0.07}, "at_the_top": {"neighbours": {"Si": {"count": 2, "shortest_Å": 2.28, "mean_Å": 2.38}, "Ti": {"count": 6, "shortest_Å": 2.5, "mean_Å": 2.88}}, "charge_e": 0.7, "volume_Å³": 13.6, "moment_μB": 0.0}, "moving_most_across_the_top": "the guest", "at_the_end": {"neighbours": {"Si": {"count": 1, "shortest_Å": 2.36, "mean_Å": 2.36}, "Ti": {"count": 7, "shortest_Å": 2.59, "mean_Å": 2.78}}, "charge_e": -0.1, "volume_Å³": 16.0, "moment_μB": 0.0}, "jump_Å": 2.17, "neighbours_left_behind": 7, "other_atoms_that_moved_over_1_Å": ["Si 2.5"], "band": [[0.0, 0.0], [0.4, 0.22], [0.7, 0.51], [1.0, 1.22], [1.2, 1.76], [1.5, 2.02], [1.7, 1.97], [2.0, 1.73], [2.1, 1.41], [2.1, 0.71], [2.2, 0.53]], "other_bands'_tops_eV": ["2.26", "2.35", "2.35 (unfinished)", "2.41 (unfinished)", "3.02 (unfinished)"], "moved_with_spin": false, "rise_in_the_cell's_pressure_from_start_to_top_GPa": 0.58}}, {"cell": 3, "top_over_the_element_eV": {"r²SCAN": 1.16, "PBEsol": 1.19, "RPBE": 1.01}, "in_r²SCAN": {"start's_distance_from_the_void_Å": 0.8, "at_the_start": {"neighbours": {"Si": {"count": 4, "shortest_Å": 2.4, "mean_Å": 2.5}, "Ti": {"count": 8, "shortest_Å": 2.59, "mean_Å": 2.88}}, "charge_e": 1.02, "volume_Å³": 9.8, "moment_μB": 0.0, "atoms_near": "Si 1.11 1.29 -1.69; Si -2.22 0.76 -0.64; Si 0.72 -1.75 -1.66; Ti -0.61 -0.40 2.48; Si 1.91 -0.03 1.82; Ti 1.23 2.20 0.93; Ti -1.94 -1.88 -0.50; Ti 1.10 -2.37 0.96; Ti 2.74 -0.34 -0.61; Ti -1.49 2.08 1.64; Ti -1.28 -0.14 -2.84; Ti -1.03 2.64 -1.60"}, "host_atoms_displaced_over_1_Å_at_the_start": {"Si": 1}, "rise_in_the_cell's_pressure_on_insertion_GPa": 1.4, "estimated_change_at_a_relaxed_volume_eV": {"solution_energy": -0.07, "barrier": -0.09}, "at_the_top": {"neighbours": {"Si": {"count": 4, "shortest_Å": 2.47, "mean_Å": 2.57}, "Ti": {"count": 6, "shortest_Å": 2.6, "mean_Å": 2.76}}, "charge_e": 0.74, "volume_Å³": 11.6, "moment_μB": 0.0, "atoms_near": "Si 1.82 -1.63 0.36; Si 0.89 2.30 -0.56; Ti -2.41 -0.68 0.71; Si -0.43 -2.53 0.42; Ti -1.51 1.16 -1.88; Si -1.86 1.84 0.59; Ti 0.60 -1.08 2.46; Ti 1.31 0.32 -2.40; Ti 2.67 0.76 0.50; Ti -0.84 -1.84 -2.13; Ti -0.95 1.05 3.04"}, "moving_most_across_the_top": "Si, 2.5 Å from the guest", "at_the_end": {"neighbours": {"Si": {"count": 2, "shortest_Å": 2.55, "mean_Å": 2.59}, "Ti": {"count": 6, "shortest_Å": 2.72, "mean_Å": 2.81}}, "charge_e": 0.52, "volume_Å³": 13.6, "moment_μB": 0.0}, "jump_Å": 2.34, "neighbours_left_behind": 7, "other_atoms_that_moved_over_1_Å": ["Si 2.9", "Si 1.3"], "band": [[0.0, 0.0], [0.1, 0.38], [0.5, 0.51], [1.0, 0.6], [1.3, 0.66], [1.4, 0.88], [1.6, 1.18], [1.9, 0.93], [2.1, 0.76], [2.3, 0.7]], "other_bands'_tops_eV": ["1.21", "1.25", "1.80 (unfinished)", "1.86 (unfinished)", "1.98 (unfinished)"], "moved_with_spin": false, "rise_in_the_cell's_pressure_from_start_to_top_GPa": 0.72}}, {"cell": 3, "doubts": ["Some of these results are doubtful; see the notes after them."], "top_over_the_element_eV": {"r²SCAN": 1.64, "PBEsol": 1.44, "RPBE": 1.42}, "in_r²SCAN": {"start's_distance_from_the_void_Å": 0.7, "at_the_start": {"neighbours": {"Si": {"count": 3, "shortest_Å": 2.49, "mean_Å": 2.56}, "Ti": {"count": 6, "shortest_Å": 2.52, "mean_Å": 2.76}}, "charge_e": 0.95, "volume_Å³": 10.2, "moment_μB": 0.0, "atoms_near": "Si 1.83 -1.57 -0.63; Ti 0.84 2.25 -0.76; Ti 0.13 -0.67 2.47; Si -0.28 -1.00 -2.37; Si 1.04 1.60 1.75; Ti -2.36 -0.08 -1.20; Ti -0.57 -2.66 -0.31; Si -1.65 2.31 -0.05; Si -2.28 -1.33 1.12; Ti 2.93 0.18 0.61; Ti 1.92 0.36 -2.42; Si -0.55 1.42 -2.90; Si -1.99 0.69 2.52"}, "host_atoms_displaced_over_1_Å_at_the_start": {}, "rise_in_the_cell's_pressure_on_insertion_GPa": 1.42, "estimated_change_at_a_relaxed_volume_eV": {"solution_energy": -0.07, "barrier": -0.01}, "at_the_top": {"neighbours": {"Si": {"count": 3, "shortest_Å": 2.45, "mean_Å": 2.53}, "Ti": {"count": 6, "shortest_Å": 2.51, "mean_Å": 2.77}}, "charge_e": 0.86, "volume_Å³": 10.8, "moment_μB": 0.0}, "moving_most_across_the_top": "Si, 6.3 Å from the guest", "at_the_end": {"neighbours": {"Si": {"count": 3, "shortest_Å": 2.44, "mean_Å": 2.49}, "Ti": {"count": 6, "shortest_Å": 2.52, "mean_Å": 2.64}}, "charge_e": 0.73, "volume_Å³": 11.4, "moment_μB": 0.0, "cell's_moment_μB": 0.5}, "jump_Å": 3.2, "neighbours_left_behind": 6, "other_atoms_that_moved_over_1_Å": ["Si 1.8", "Ti 1.5"], "band": [[0.0, 0.0], [0.1, 0.41], [0.4, -0.16], [0.3, -0.24], [0.4, -0.33], [0.7, -0.18], [2.0, -0.42], [2.1, -0.27], [2.7, -0.43], [3.0, 0.09], [3.2, -0.36]], "band's_warnings": ["neb_end_point"], "other_bands'_tops_eV": ["0.45", "0.48", "0.48", "0.48", "0.48", "0.72 (unfinished)"], "moved_with_spin": false, "rise_in_the_cell's_pressure_from_start_to_top_GPa": 0.13}, "notes_on_the_results": {"doubts": ["The motion across the top is chiefly that of other atoms, so the barrier of the hopping atom's own step may differ."]}}], "run_times": ["a search for paths on the learned potential PET-MAD-S 1.6 (109 atoms): 2,685 s on 16 vCPUs (AMD EPYC).", "r²SCAN relaxations and elastic bands in our DFT code, for a guest in a void, 13 runs (109 atoms): 35 to 96 s each on one H200.", "searches for saddles and their ends with a learned potential, and not DFT, 6 runs (109 atoms): 81 to 184 s each on one shared H100.", "searches for lower electronic states, and single points in r²SCAN, PBEsol and RPBE, in our DFT code, 8 runs (108 to 109 atoms): 31 to 117 s each on one H200.", "a search for paths on the learned potential PET-MAD-S 1.6 (109 atoms): 1,998 s on 4 vCPUs (AMD EPYC).", "r²SCAN relaxation of an element's crystal in our DFT code (1 atoms): 6 s on 8 vCPUs (AMD EPYC).", "PBEsol relaxation of an element's crystal in our DFT code (1 atoms): 5 s on 8 vCPUs (AMD EPYC).", "RPBE relaxation of an element's crystal in our DFT code (1 atoms): 6 s on 8 vCPUs (AMD EPYC).", "searches for lower electronic states, and single points in r²SCAN, PBEsol and RPBE, in our DFT code (108 atoms): 35 s on one H100."]}